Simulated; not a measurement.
{"formula": "AgPF6", "space_group": "R-3m", "property": "orbital make-up of the electronic states", "method": {"name": "r²SCAN+rVV10, with Löwdin's projections of the states", "program": "our DFT code", "known_error": "In our tests on 61 crystals, our DFT code and VASP agreed within 0.05 eV on a centre and 1 point on a share nine times in ten, but another choice of orbitals often changes a share by 10 to 60% of itself, and typically moves a centre by 0.1 eV, or by 0.3 for an early metal's d and 0.7 for a metal's p."}, "notes": ["Our DFT code projects the states on free atoms' orbitals, made orthogonal by Löwdin's method, and our own script averages over energy, so counts and shares are approximate.", "A shell's centre is the mean energy of the middle 80% of its filled states, over all its element's atoms, and its marks are the means around their 10% and 90% points. Its count includes its share of the bonds, so a formally empty shell has one too.", "What a shell has below the lowest energy that is counted, as in the 2s bands of N, O and F, is left out, so its count can be short.", "Energies are from the valence-band top, and states are counted down to −12 eV. A shell may have gaps between its marks, so its centre is a mean and needn't be a level. Weight in a distant band can pull a mark far out, and the centre too.", "The shares of the highest filled and the lowest empty state are means over any states that are degenerate with them. Those within 0.3 eV can differ, since a flatter band nearby can outweigh that state.", "The remaining notes are on the crystal's structure and ground state.", "r²SCAN+rVV10 puts Cu's and Ag's filled d levels too high, so such a compound's gap is typically 1 to 2 eV too narrow, and can close."], "caution": "Some of these results are doubtful; see the notes after them.", "structure": {"cell": {"a": 6.956, "c": 6.546}, "sites": [["Ag", "3a", 0, 0, 0], ["P", "3b", 0, 0, 0.5], ["F", "18h", 0.1091, 0.8909, 0.6439]], "relaxed_in": "r²SCAN+rVV10", "starting_structure": "a calculated one from the Alexandria database"}, "values": {"filled_shells": {"Ag 4d": {"electrons_per_atom": 10.0, "centre_eV": -0.16, "lower_mark_eV": -0.8, "upper_mark_eV": -0.1}, "P 3p": {"electrons_per_atom": 0.8, "centre_eV": -7.43, "lower_mark_eV": -7.6, "upper_mark_eV": -6.6}, "F 2p": {"electrons_per_atom": 5.6, "centre_eV": -4.31, "lower_mark_eV": -7.6, "upper_mark_eV": -2.3}}, "shares_within_0.3_eV_of_the_valence_band_top_percent": {"Ag 4d": 94, "F 2p": 5}, "shares_within_0.3_eV_of_the_conduction_band_bottom_percent": {"F 2p": 3, "the rest": 97}, "shares_of_the_highest_filled_state_percent": {"Ag 4d": 91, "F 2p": 9}, "shares_of_the_lowest_empty_state_percent": {"F 2p": 2, "the rest": 98}}, "ground_state": {"method": "r²SCAN+rVV10", "program": "our DFT code", "energy_above_hull_meV_per_atom": 0, "magnetic_order": "none"}, "notes_on_the_results": {"notes": ["The rest of the states lies in shells that aren't named, such as most elements' outer s, or in no orbital, as between the atoms. At the conduction-band bottom it is so large that the named shells are a poor description. Most metals' empty p shells aren't projected on, so their neighbours' counts and shares take in part of that weight.", "The remaining notes are on the crystal's structure and ground state.", "The crystal's relaxation began in space group C2/m with 8 atoms in the primitive cell, and ended within 0.03 Å of the higher symmetry of space group R-3m.", "The crystal's strongest bonds, judged by their lengths, formed layers before its relaxation, and now form a three-dimensional network."]}, "run_times": {"this_property": ["Our DFT code, r²SCAN+rVV10 single point with density of states (8 atoms, 6×6×6 k-mesh, 13×13×13 k-mesh for the density of states): 15 s on 16 vCPUs (AMD EPYC)."]}}